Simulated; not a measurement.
{"material": "amorphous Ta₅₂Ba₁₉Ti₁₇Zr₁₂ oxide", "nominal_atomic_percent": {"Ba": 6.19, "O": 67.43, "Ta": 16.94, "Ti": 5.54, "Zr": 3.91}, "how_its_cells_were_made": "The learned potential PET-MAD-S 1.6 cooled 6 melts of about 100 atoms (starting temperature 3900 to 4400 K) at 85 to 97 K/ps, with its pressure corrected to DFT's, to 45% of their starting temperature, and then to 300 K in a few ps. VASP, in r²SCAN+rVV10 without spin, then relaxed each glass's atoms and volume at 0 K. Springs kept the hot anions from pairing. So fast a quench leaves more disorder than a real glass has, and the composition may really crystallise or unmix.", "cell": "Number 1 of 6. One cell's values scatter about the glass's.", "atoms_in_the_cell": {"Ba": 6, "O": 66, "Ta": 16, "Ti": 6, "Zr": 4}, "structure": {"method": "A learned potential's quench, last relaxed in r²SCAN+rVV10 by our DFT code.", "cubic_cell_side_angstrom": 11.23, "positions_angstrom": {"Ba": [[3.56, 10.14, 9.17], [8.61, 5.82, 4.35], [9.96, 3.31, 9.12], [5.78, 2.41, 10.58], [1.41, 6.76, 10.64], [1.56, 10.63, 5.42]], "O": [[7.41, 3.28, 8.43], [0.17, 10.64, 1.54], [1.72, 2.85, 3.13], [3.91, 7.02, 5.99], [1.18, 5.13, 4.58], [6.99, 2.76, 1.57], [8.64, 10.94, 1.56], [10.43, 7.37, 9.62], [4.53, 2.29, 2.21], [10.59, 4.4, 0.33], [8.39, 8.51, 8.73], [5.98, 9.43, 10.16], [5.73, 8.56, 7.36], [2.79, 6.19, 8.28], [5.71, 6.32, 0.87], [1.21, 3.49, 9.33], [5.58, 4.14, 3.79], [4.23, 7.39, 10.22], [1.46, 2.65, 6.26], [8.21, 2.95, 3.51], [2.76, 1.44, 8.48], [8.03, 4.1, 10.95], [10.07, 8.33, 0.94], [0.21, 1.05, 10.27], [10.98, 1.48, 4.48], [3.72, 1.15, 5.53], [5.08, 2.5, 7.66], [1.51, 5.61, 1.78], [2.95, 0.65, 0.29], [6.62, 9.68, 4.77], [7.71, 7.52, 11.11], [0.36, 6.59, 7.11], [6.47, 5.7, 9.52], [6.05, 0.34, 3.13], [8.74, 8.82, 3.45], [3.67, 4.08, 5.97], [4.11, 9.71, 5.06], [10.49, 3.65, 2.72], [2.15, 8.92, 7.48], [8.63, 7.88, 5.95], [1.8, 2.84, 0.63], [6.4, 1.74, 5.13], [6.11, 6.87, 4.82], [6.54, 9.04, 1.8], [4.06, 9.02, 1.08], [5.68, 11.12, 6.86], [10.85, 6.97, 3.4], [5.26, 5.58, 7.38], [9.47, 10.28, 10.3], [9.49, 1.94, 0.59], [1.75, 9.31, 10.71], [6.95, 0.59, 8.99], [8.83, 5.7, 7.67], [6.81, 4.55, 5.93], [8.85, 1.91, 6.65], [10.79, 9.81, 4.23], [10.11, 3.72, 5.33], [2.59, 0.13, 2.88], [8.26, 5.38, 1.84], [10.54, 9.34, 6.75], [8.21, 10.59, 6.83], [3.58, 6.01, 3.75], [4.02, 4.3, 10.04], [1.71, 7.81, 4.95], [1.48, 8.35, 2.36], [8.62, 0.12, 4.33]], "Ta": [[10.71, 8.65, 2.7], [9.16, 9.63, 5.47], [9.19, 1.93, 4.83], [3.39, 2.41, 6.87], [1.83, 6.56, 3.49], [4.46, 5.82, 9.17], [2.09, 7.27, 6.79], [8.83, 3.55, 1.49], [5.56, 8.22, 0.33], [7.13, 4.97, 7.76], [7.51, 10.23, 2.83], [5.33, 11.19, 4.99], [2.82, 1.72, 1.97], [10.21, 0.2, 0.33], [0.61, 3.31, 4.73], [4.95, 5.33, 5.22]], "Ti": [[6.2, 2.55, 3.24], [7.31, 5.78, 0.24], [5.29, 8.3, 5.65], [1.75, 2.06, 10.04], [0.61, 4.04, 1.52], [9.25, 8.4, 10.49]], "Zr": [[6.99, 9.87, 8.32], [2.26, 9.95, 1.2], [9.9, 7.55, 7.6], [6.91, 1.58, 7.24]]}}, "density": {"method": "The volume that VASP's r²SCAN+rVV10 gave after the learned potential's quench.", "known_error": "It was 4% from the measured density (root mean square) in 45 oxide glasses and dense films.", "g_per_cm3": 6.36}, "thermal_conductivity": {"method": "Calculated by the harmonic theory of Allen and Feldman, in r²SCAN+rVV10 without spin, by our plane-wave PAW DFT code. That relaxed the cell's atoms again at its volume, to 0.003 eV/Å, and found its force constants by perturbation theory, at 500 eV and Γ. They were interpolated to 4×4×4 wavevectors, with the long-ranged forces of the Born charges. A mode's diffusivity sums its couplings to the others by the heat flux, and we gave that sum's delta function a Gaussian's standard deviation of 1.1 meV, which is four spacings of the lower half of the modes. The modes have Bose–Einstein statistics, and the structure is frozen at every temperature. Anharmonicity, the long free paths of sound waves, any electrons' heat and a film's interfaces are left out.", "known_error": "It usually reads low, and it failed its check on films. For about 55 bulk oxide glasses at room temperature, it gave a median 0.8 of the measured value, and 0.65 to 1.1 for eight in ten. About a quarter of those were measured as diffusivities, which we multiplied by our own heat capacities. For 19 oxide and nitride films the median was 0.8 too, but that range was 0.5 to 1.6, and it predicted the changes between one laboratory's films no better than assuming none. In–Zn and In–Ga–Zn oxides read 0.45 to 0.75, and no oxide of Hf or Zr could be checked. Other temperatures are nearly unchecked, and the cold values can be much lower still, as Si₃N₄'s was at 100 K.", "cautions": ["Some of these results are doubtful; see the notes after them."], "at_300_k_w_per_m_k": 0.634, "along_x_y_and_z_at_300_k_w_per_m_k": [0.677, 0.628, 0.598], "by_temperature_w_per_m_k": {"100 K": 0.332, "150 K": 0.445, "200 K": 0.528, "250 K": 0.589, "300 K": 0.634, "400 K": 0.692, "500 K": 0.725, "600 K": 0.745}, "notes_on_the_results": {"cautions": ["In this cell, some interpolated modes away from Γ are imaginary, and are left out."]}}, "dielectric_response": {"method": "Perturbation theory in r²SCAN+rVV10 by our DFT code, on a shifted 2×2×2 mesh, with the ions' part from the harmonic modes at Γ. One soft mode can dominate that part in a cell.", "known_error": "These weren't themselves checked against measurements. In 356 oxide cells both constants were a median 2% above those of a method in VASP, whose static constant erred by about 25% against measured oxides. That one was 1.6 to 1.8 times too high for five of nine films with much La or Zr, and only 0.4 to 0.6 of the four highest measured constants, those of Nb₂O₅, SrTa₂O₆, LaLuO₃ and a bismuth borate.", "electronic_dielectric_constant": 4.12, "static_dielectric_constant": 19.2, "mean_born_charges_e": {"Ba": 2.91, "O": -2.41, "Ta": 5.81, "Ti": 4.61, "Zr": 5.27}}, "run_times": ["r²SCAN+rVV10 relaxation, perturbation theory with a field and Allen–Feldman sums in our DFT code (98 atoms): 568 s on 16 vCPUs (AMD EPYC)."]}